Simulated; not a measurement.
{"formula": "Pb2GeBr6", "space_group": "P-31m", "property": "relaxed structure and formation energy", "method": {"name": "r²SCAN+rVV10", "program": "dft", "known_error": "On layered crystals in our tests, it missed measured formation enthalpies by 0.08 eV per atom and volumes by 1.9% on average. Its competing phases and elements may have used any of our builds. Put on one zero, their energies agreed within 0.13 meV per atom in nine of ten, but about one magnetic run in fifty ended in another state."}, "notes": ["A learned potential took the relaxation's first steps, and DFT finished it. No distortion of lower symmetry was looked for, except any that an order of spins or orbitals brings, so the crystal may be unstable against one.", "The values with spin–orbit coupling rest on a further run, with no atom moved. All the others leave it out. In our tests on four compounds of Pb, formation energies lay 0.12 eV per atom below measured enthalpies on average without the coupling, and 0.03 below with it.", "The hull is built from a list of measured and predicted phases of these elements, in the same method. Most of those were relaxed by a learned potential and then loosely by DFT, which in a few left the potential's cell as it was.", "Without spin–orbit coupling, which lowers free atoms of Tl, Pb, Bi and Po, the cohesive energy is too high.", "The formation energy is relative to fcc Pb, diamond Ge and solid Br₂.", "Our list of phases has no other structure of this formula, so none was compared.", "Without spin–orbit coupling, the gap in r²SCAN+rVV10 of a halide of Tl or Pb is typically about 10% too narrow.", "With spin–orbit coupling a gap in r²SCAN+rVV10 is usually too narrow, so it needn't be nearer the real one than the gap without."], "values": {"formation_energy_eV_per_atom": -0.851, "energy_above_hull_meV_per_atom": 40, "cohesive_energy_eV_per_atom": 2.98, "band_gap_eV": 2.46, "gap_is_direct": true, "least_direct_gap_eV": 2.46, "density_g_per_cm3": 5.36, "volume_Å3_per_atom": 33.28, "magnetic_order": "none", "formation_energy_with_spin_orbit_eV_per_atom": -0.787, "band_gap_with_spin_orbit_eV": 2.12, "least_direct_gap_with_spin_orbit_eV": 2.12, "dimensions_of_bonding": 2, "is_polar": false, "nearest_neighbours_Å": {"Ge–Br": 2.83, "Pb–Br": 3.03}, "neighbours": {"Pb": "6 Br at 3.03 Å [PbBr₆ octahedron, angles 83 to 93°]", "Ge": "6 Br at 2.83 Å [GeBr₆ octahedron]", "Br": "1 Ge at 2.83 Å and 2 Pb at 3.03 Å"}, "lowest_mixture_of_other_formulas": [{"formula": "PbBr2", "space_group": "Pnma", "share_of_atoms": 0.667, "formation_energy_eV_per_atom": -1.055, "structure_is_from": "the Materials Project"}, {"formula": "GeBr2", "space_group": "P2_1/c", "share_of_atoms": 0.333, "formation_energy_eV_per_atom": -0.563, "structure_is_from": "the Materials Project"}], "energy_above_that_mixture_meV_per_atom": 40}, "structure": {"cell": {"a": 7.37, "c": 6.366}, "sites": [["Pb", "2c", "1/3", "2/3", 0], ["Ge", "1a", 0, 0, 0], ["Br", "6k", 0.3118, 0, 0.2603]], "relaxed_in": "r²SCAN+rVV10", "before_relaxation": {"source": "a calculated one from the Alexandria database", "space_group": "P-31m", "cell": {"a": 7.523, "c": 6.915}, "sites": [["Pb", "2c", "1/3", "2/3", 0], ["Ge", "1a", 0, 0, 0], ["Br", "6k", 0.3111, 0, 0.2381]]}}, "notes_on_the_results": {"notes": ["Through its 6 Br, Pb shares edges with 3 Pb and 3 Ge. Through its 6 Br, Ge shares edges with 6 Pb.", "The strongest bonds, judged by their lengths, form layers, and the shortest contact between those is Br–Br at 3.82 Å.", "No moments survive from a start with parallel spins.", "The band gap is direct, at A."]}, "run_times": {"relaxation_and_ground_state": ["The learned potential PET-MAD, first guess at the structure, which DFT may not use (9 atoms): 14 s on 4 vCPUs (AMD EPYC).", "r²SCAN+rVV10 single point, 2 runs (9 atoms): 6 s (3×3×3 k-mesh) and 10 s (36 k-points, spin-polarised) on 4 vCPUs (Intel Xeon).", "r²SCAN+rVV10 relaxation (9 atoms, 36 k-points, 7 steps): 15 s on 4 vCPUs (Intel Xeon).", "r²SCAN+rVV10 relaxation (9 atoms, 150 k-points, 2 steps): 4 s on 16 vCPUs (Intel Xeon).", "r²SCAN+rVV10 single point with band energies, 3 runs (9 atoms, 36 k-points): from 6 s (bands at 11 k-points) to 16 s (bands at 48 k-points) on 4 vCPUs (Intel Xeon), summing to 30 s.", "r²SCAN+rVV10+SOC single point with band energies, 2 runs (9 atoms, 3×3×3 k-mesh): 7 s (bands at 9 k-points) and 11 s (with a search for the band edges over many further k-points) on 16 vCPUs (Intel Xeon).", "Together these used 11 vCPU-minutes."]}}